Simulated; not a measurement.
{"formula": "YbP", "space_group": "Fm-3m", "property": "the elastic constants, and the bulk, shear and Young's moduli", "method": {"name": "small strains, starting from the crystal as relaxed in r²SCAN+D3", "program": "our DFT code", "run_in": "r²SCAN+D3", "as_run": ["Our DFT code strained the relaxed crystal, in r²SCAN+D3."], "in_general": "The cell is strained slightly along each independent direction, its atoms are relaxed, and the elastic constants are read from the stresses, in the ground state's own method and magnetic order. The moduli are Hill's means for a dense polycrystal at 0 K. They say how a perfect crystal gives at first, and nothing of when it yields or breaks. Our DFT code, VASP or ABINIT gives the forces and stresses, and our own scripts fit the constants to them. Outside our DFT code they also relax the atoms, and they correct VASP's stress for its cutoff."}, "notes": ["Our DFT code strained the relaxed crystal, in r²SCAN+D3."], "caution": "Some of these results are doubtful; see the notes after them.", "structure": {"cell": {"a": 5.57}, "sites": [["Yb", "4a", 0, 0, 0], ["P", "4b", 0.5, 0.5, 0.5]], "relaxed_in": "r²SCAN+D3", "starting_structure": "a calculated one from the Materials Project"}, "values": {"bulk_modulus_in_GPa": null, "shear_modulus_in_GPa": null, "Young's_modulus_in_GPa": null}, "notes_on_the_results": {"notes": ["Stiffness: no reliable result. The energy jumps in a strained cell, as it does where the electrons end in another state, so the stresses give no reliable elastic constants.", "A linear fit to the stresses all the same gives, in GPa, C₁₁ = 193, C₁₂ = 21.3, C₄₄ = 21.0 (atoms relaxed under strains of about 2%, averaged over magnetic domains). Hill's mean of those gives a bulk modulus of 78.4 GPa and a shear modulus of 38.5 GPa. These numbers may be far off, and don't count as results."]}, "run_times": {"this_calculation": ["Our DFT code, r²SCAN+D3 relaxation in a fixed cell for the elastic constants, 5 runs (4 atoms, 4,693 k-points, spin-polarised, 1 step): 64 s to 6.1 min each on 16 vCPUs (AMD EPYC), summing to 15 min.", "Our DFT code, r²SCAN+D3 relaxation in a fixed cell for the elastic constants, with its SCF unconverged (4 atoms, 4,693 k-points, spin-polarised): 3.5 min on 16 vCPUs (AMD EPYC).", "Together these used 4.9 vCPU-hours."]}}